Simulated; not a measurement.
{"formula": "Mg2NbVO6", "space_group": "R3", "property": "orbital make-up of the electronic states", "method": {"name": "r²SCAN+U (U = 1 eV on V), with Löwdin's projections of the states", "program": "our DFT code", "known_error": "In our tests on eleven compounds of Cr to Ni, VASP's U, which acts on other orbitals than our DFT code's, gave the d states 1 to 9 points more of the valence edge, in one made the lowest empty state another band's, and moved the d states' centre up by up to 0.4 eV and the anion's p down by up to 0.6 in the five where those were compared, while another choice of orbitals often changes a share by 10 to 60% of itself."}, "notes": ["Our DFT code projects the states on free atoms' orbitals, made orthogonal by Löwdin's method, and our own script averages over energy, so counts and shares are approximate.", "A shell's centre is the mean energy of the middle 80% of its filled states, over all its element's atoms, and its marks are the means around their 10% and 90% points. Its count includes its share of the bonds, so a formally empty shell has one too.", "What a shell has below the lowest energy that is counted, as in the 2s bands of N, O and F, is left out, so its count can be short.", "Energies are from the valence-band top, and states are counted down to −12 eV. A shell may have gaps between its marks, so its centre is a mean and needn't be a level. Weight in a distant band can pull a mark far out, and the centre too.", "The U lowers the filled states of the shell that it acts on and raises the empty ones, so these figures depend on its size.", "The shares of the highest filled and the lowest empty state are means over any states that are degenerate with them. Those within 0.3 eV can differ, since a flatter band nearby can outweigh that state.", "The rest of the states lies in shells that aren't named, such as most elements' outer s, or in no orbital, as between the atoms. Most metals' empty p shells aren't projected on, so their neighbours' counts and shares take in part of that weight.", "The remaining notes are on the crystal's structure and ground state.", "In our tests on oxides, the gap in r²SCAN with a U missed measured ones by 0.5 eV on average, and was about as often too wide as too narrow.", "r²SCAN+U can choose the wrong magnetic order, or give one to a crystal that really has none."], "caution": "The crystal's structure or ground state is in some doubt; see the notes after the results.", "structure": {"cell": {"a": 5.138, "c": 13.877}, "sites": [["Mg", "3a", 0, 0, 0], ["Mg", "3a", 0, 0, 0.4945], ["Nb", "3a", 0, 0, 0.2069], ["V", "3a", 0, 0, 0.7071], ["O", "9b", 0.0396, 0.3485, 0.2728], ["O", "9b", 0.042, 0.6856, 0.7743]], "relaxed_in": "r²SCAN+U (U = 1 eV on V)", "starting_structure": "a calculated one from the Alexandria database"}, "values": {"filled_shells": {"Nb 4d": {"electrons_per_atom": 2.5, "centre_eV": -5.7, "lower_mark_eV": -6.7, "upper_mark_eV": -3.6}, "V 3d": {"electrons_per_atom": 3.1, "centre_eV": -2.32, "lower_mark_eV": -5.9, "upper_mark_eV": -0.1}, "O 2p": {"electrons_per_atom": 5.1, "centre_eV": -4.12, "lower_mark_eV": -6.3, "upper_mark_eV": -2.6}}, "shares_within_0.3_eV_of_the_valence_band_top_percent": {"V 3d": 73, "O 2p": 22, "Nb 4d": 3, "the rest": 2}, "shares_within_0.3_eV_of_the_conduction_band_bottom_percent": {"V 3d": 68, "Nb 4d": 18, "O 2p": 11, "the rest": 3}, "shares_of_the_highest_filled_state_percent": {"V 3d": 71, "O 2p": 25, "Nb 4d": 1, "the rest": 2}, "shares_of_the_lowest_empty_state_percent": {"V 3d": 66, "Nb 4d": 21, "O 2p": 10, "the rest": 3}}, "ground_state": {"method": "r²SCAN+U", "program": "our DFT code", "energy_above_hull_meV_per_atom": 39, "magnetic_order": "antiferromagnetic"}, "notes_on_the_results": {"notes": ["The remaining notes are on the crystal's structure and ground state.", "The electrons with a U may settle in several states, and this is the lowest that a search found in this cell."]}, "run_times": {"this_property": ["Our DFT code, r²SCAN+U single point with density of states (20 atoms, 100 k-points, 880-point k-mesh for the density of states, spin-polarised): 3.2 min on 16 vCPUs (AMD EPYC)."]}}